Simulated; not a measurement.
{"formula": "Hf2ON2", "space_group": "P1", "property": "orbital make-up of the electronic states", "method": {"name": "r²SCAN, with Löwdin's projections of the states", "program": "our DFT code", "known_error": "In our tests on 61 crystals, our DFT code and VASP agreed within 0.05 eV on a centre and 1 point on a share nine times in ten, but another choice of orbitals often changes a share by 10 to 60% of itself, and typically moves a centre by 0.1 eV, or by 0.3 for an early metal's d and 0.7 for a metal's p."}, "notes": ["Our DFT code projects the states on free atoms' orbitals, made orthogonal by Löwdin's method, and our own script averages over energy, so counts and shares are approximate.", "A shell's centre is the mean energy of the middle 80% of its filled states, over all its element's atoms, and its marks are the means around their 10% and 90% points. Its count includes its share of the bonds, so a formally empty shell has one too.", "What a shell has below the lowest energy that is counted, as in the 2s bands of N, O and F, is left out, so its count can be short.", "Energies are from the valence-band top, and states are counted down to −12 eV. A shell may have gaps between its marks, so its centre is a mean and needn't be a level. Weight in a distant band can pull a mark far out, and the centre too.", "The shares of the highest filled and the lowest empty state are means over any states that are degenerate with them. Those within 0.3 eV can differ, since a flatter band nearby can outweigh that state.", "The rest of the states lies in shells that aren't named, such as most elements' outer s, or in no orbital, as between the atoms. Most metals' empty p shells aren't projected on, so their neighbours' counts and shares take in part of that weight.", "These states are calculated without spin–orbit coupling, which would split Hf 5d.", "The remaining notes are on the crystal's structure and ground state.", "The gap in r²SCAN is typically 20 to 30% too narrow, by our tests."], "caution": "The crystal's structure or ground state is in some doubt; see the notes after the results.", "structure": {"cell": {"a": 5.388, "b": 6.442, "c": 6.98, "alpha": 76.74, "beta": 89.69, "gamma": 89.96}, "sites": [["Hf", "1a", 0, 0, 0], ["Hf", "1a", 0.0111, 0.4998, -0.0018], ["Hf", "1a", 0.0634, 0.6369, 0.4534], ["Hf", "1a", 0.0675, 0.1341, 0.4571], ["Hf", "1a", 0.4953, 0.9512, 0.1951], ["Hf", "1a", 0.5134, 0.4507, 0.191], ["Hf", "1a", 0.5733, 0.8139, 0.7432], ["Hf", "1a", 0.6089, 0.3218, 0.7158], ["O", "1a", 0.3228, 0.3772, 0.4931], ["O", "1a", 0.3526, 0.0428, 0.8511], ["O", "1a", 0.3565, 0.5305, 0.8466], ["O", "1a", 0.8513, 0.9175, 0.3378], ["N", "1a", 0.2242, 0.7083, 0.1564], ["N", "1a", 0.2257, 0.2119, 0.1605], ["N", "1a", 0.3409, 0.8768, 0.4857], ["N", "1a", 0.7223, 0.7373, 0.0413], ["N", "1a", 0.7289, 0.2456, 0.0271], ["N", "1a", 0.82, 0.4028, 0.3766], ["N", "1a", 0.8445, 0.0607, 0.7147], ["N", "1a", 0.8471, 0.5818, 0.7126]], "relaxed_in": "r²SCAN", "starting_structure": "a calculated one from the Materials Project"}, "values": {"filled_shells": {"Hf 5d": {"electrons_per_atom": 1.9, "centre_eV": -3.61, "lower_mark_eV": -5.6, "upper_mark_eV": -1.4}, "O 2p": {"electrons_per_atom": 4.9, "centre_eV": -4.06, "lower_mark_eV": -5.7, "upper_mark_eV": -1.7}, "N 2p": {"electrons_per_atom": 4.2, "centre_eV": -2.5, "lower_mark_eV": -4.8, "upper_mark_eV": -0.7}}, "shares_within_0.3_eV_of_the_valence_band_top_percent": {"N 2p": 79, "Hf 5d": 10, "O 2p": 8, "the rest": 4}, "shares_within_0.3_eV_of_the_conduction_band_bottom_percent": {"Hf 5d": 73, "N 2p": 16, "O 2p": 4, "the rest": 7}, "shares_of_the_highest_filled_state_percent": {"N 2p": 77, "O 2p": 12, "Hf 5d": 7, "the rest": 3}, "shares_of_the_lowest_empty_state_percent": {"Hf 5d": 75, "N 2p": 13, "O 2p": 3, "the rest": 9}}, "ground_state": {"method": "r²SCAN", "program": "our DFT code", "energy_above_hull_meV_per_atom": 72, "magnetic_order": "none"}, "notes_on_the_results": {"notes": ["The remaining notes are on the crystal's structure and ground state.", "The crystal lies 72 meV per atom above another structure of this formula, one from the Materials Project in space group P1 too but with its atoms arranged differently."]}, "run_times": {"this_property": ["Our DFT code, r²SCAN single point with density of states (20 atoms, 80 k-points, 792-point k-mesh for the density of states): 1.9 min on 16 vCPUs (AMD EPYC)."]}}